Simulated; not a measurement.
{"formula": "C12H12Cu2O4S4", "space_group": "P2_1/c", "property": "electric field gradients and quadrupole couplings", "method": {"name": "r²SCAN+rVV10", "program": "dft", "known_error": "In our tests on 74 crystals, 83 quadrupole couplings of various elements lay typically 10% from the measured ones, and within 25% four times in five, though small ones can be far off."}, "notes": ["The gradients are for atoms at rest. Vzz is the tensor's principal value of largest size. A coupling is the size of eQVzz/h, for the isotope's tabulated quadrupole moment Q (Stone, IAEA, INDC(NDS)-0833, 2021). A site's number counts its element's sites in the structure's order.", "Our tests had no ²H. Where water or a CH₃, NH₃ or NH₄ group turns, a measured coupling is an average, and can be far smaller.", "The remaining notes are on the crystal's structure and ground state.", "r²SCAN binds monovalent Cu in oxides too weakly against divalent Cu and the metal, by about 0.1 eV for each Cu atom in our test against measurement. So it makes Cu₂O unstable against CuO and Cu, though the real one is stable.", "r²SCAN+rVV10 puts Cu's and Ag's filled d levels too high, so such a compound's gap is typically 0.6 to 1.1 eV too narrow, and can close."], "caution": "Some of these results are doubtful; see the notes after them.", "structure": {"cell": {"a": 6.718, "b": 12.681, "c": 9.897, "beta": 112.32}, "sites": [["Cu", "4e", 0.0333, 0.2007, 0.0874], ["H", "4e", 0.0138, 0.0339, 0.6215], ["H", "4e", 0.0744, 0.6053, 0.1352], ["H", "4e", 0.1944, 0.064, 0.4149], ["H", "4e", 0.2547, 0.7213, 0.7613], ["H", "4e", 0.3555, 0.6153, 0.8859], ["H", "4e", 0.4621, 0.213, 0.6265], ["C", "4e", 0.0278, 0.0436, 0.3501], ["C", "4e", 0.2132, 0.1707, 0.8481], ["C", "4e", 0.2795, 0.5199, 0.4284], ["C", "4e", 0.3602, 0.0817, 0.9282], ["C", "4e", 0.3748, 0.6987, 0.8667], ["C", "4e", 0.4197, 0.602, 0.5003], ["O", "4e", 0.127, 0.2263, 0.9153], ["O", "4e", 0.1926, 0.1824, 0.7169], ["S", "4e", -0.0041, 0.541, 0.3394], ["S", "4e", 0.3256, 0.7322, 0.5116]], "relaxed_in": "r²SCAN+rVV10", "starting_structure": "a measured one from the Crystallography Open Database"}, "values": {"sites": {"Cu": {"Vzz_1e21_V_per_m2": 1.95, "asymmetry": 0.96, "Vzz_axis": "at 81° to its shortest bond (to O)", "isotope": "63Cu", "quadrupole_coupling_size_MHz": 10.4, "highest_NQR_line_MHz": 5.92}, "H1": {"Vzz_1e21_V_per_m2": 2.71, "asymmetry": 0.04, "isotope": "2H", "quadrupole_coupling_size_MHz": 0.188, "highest_NQR_line_MHz": 0.143}, "H2": {"Vzz_1e21_V_per_m2": 2.82, "asymmetry": 0.06, "isotope": "2H", "quadrupole_coupling_size_MHz": 0.195, "highest_NQR_line_MHz": 0.149}, "H3": {"Vzz_1e21_V_per_m2": 2.83, "asymmetry": 0.05, "isotope": "2H", "quadrupole_coupling_size_MHz": 0.196, "highest_NQR_line_MHz": 0.149}, "H4": {"Vzz_1e21_V_per_m2": 2.76, "asymmetry": 0.04, "isotope": "2H", "quadrupole_coupling_size_MHz": 0.191, "highest_NQR_line_MHz": 0.145}, "H5": {"Vzz_1e21_V_per_m2": 2.84, "asymmetry": 0.05, "isotope": "2H", "quadrupole_coupling_size_MHz": 0.196, "highest_NQR_line_MHz": 0.15}, "H6": {"Vzz_1e21_V_per_m2": 2.72, "asymmetry": 0.03, "isotope": "2H", "quadrupole_coupling_size_MHz": 0.188, "highest_NQR_line_MHz": 0.142}, "C1": {"Vzz_1e21_V_per_m2": 3.18, "asymmetry": 0.22}, "C2": {"Vzz_1e21_V_per_m2": 3.22, "asymmetry": 0.16}, "C3": {"Vzz_1e21_V_per_m2": -2.0, "asymmetry": 0.32}, "C4": {"Vzz_1e21_V_per_m2": 2.49, "asymmetry": 0.02}, "C5": {"Vzz_1e21_V_per_m2": 3.22, "asymmetry": 0.27}, "C6": {"Vzz_1e21_V_per_m2": -1.99, "asymmetry": 0.34}, "O1": {"Vzz_1e21_V_per_m2": -12.2, "asymmetry": 0.66, "isotope": "17O", "quadrupole_coupling_size_MHz": 7.54, "highest_NQR_line_MHz": 2.11}, "O2": {"Vzz_1e21_V_per_m2": -11.0, "asymmetry": 0.84, "isotope": "17O", "quadrupole_coupling_size_MHz": 6.82, "highest_NQR_line_MHz": 1.85}, "S1": {"Vzz_1e21_V_per_m2": -23.5, "asymmetry": 0.61, "isotope": "33S", "quadrupole_coupling_size_MHz": 39.5, "highest_NQR_line_MHz": 20.9}, "S2": {"Vzz_1e21_V_per_m2": -23.9, "asymmetry": 0.67, "isotope": "33S", "quadrupole_coupling_size_MHz": 40.0, "highest_NQR_line_MHz": 21.5}}}, "ground_state": {"method": "r²SCAN+rVV10", "program": "dft", "energy_above_hull_meV_per_atom": 230, "magnetic_order": "none"}, "notes_on_the_results": {"notes": ["By Löwdin's projections, Cu's d orbitals hold 9.77 electrons, and dxy + dx²−y² − (dxz + dyz)/2 − dz² is 0.00, with z along the axis of Vzz. These counts move charge from anions to cations, so they compare only between sites with like neighbours, and to about 0.03 electron. A positive imbalance makes Vzz more positive, but uneven p orbitals, which aren't counted, often outweigh it.", "Where the asymmetry is near 1, Vzz's sign and axis say little."]}, "run_times": {"this_property": ["r²SCAN+rVV10 single point with electric field gradients (68 atoms, 48 k-points): 30 s on 16 vCPUs (AMD EPYC).", "r²SCAN+rVV10 single point (68 atoms, 48 k-points): 52 s on 16 vCPUs (AMD EPYC).", "Together these used 22 vCPU-minutes."]}}